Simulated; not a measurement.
{"formula": "Ag2CO3", "space_group": "P2_1/m", "property": "point defect", "of": {"defect": "S on O's site", "site": ["O", "2e", 0.9721, 0.25, 0.9607]}, "method": {"name": "r²SCAN supercell at one k-point, searched from several starting structures in PBEsol, corrected for its size, and set against HSE06's band edges", "program": "VASP 6.6.1, with our DFT code for the band edges and the permittivity, and pydefect 0.10.1 for the correction"}, "notes": ["An electron that might trap itself beside it wasn't sought. Only the nearest neighbours are listed, so longer bonds may be left out.", "The remaining notes are on the crystal's structure and ground state.", "r²SCAN puts Cu's and Ag's filled d levels too high, so such a compound's gap is typically 0.8 to 1.5 eV too narrow, and can close."], "caution": "Some of these results are doubtful; see the notes after them.", "values": {"host_band_gap_eV": 1.88, "stable_charges": [0], "transition_levels": [], "formation_energy_with_fermi_level_at_valence_band_top_eV": {"0": 3.99}, "formation_energy_with_fermi_level_in_mid_gap_eV": 3.99, "growth_for_these_energies": {"chemical_potentials_from_elements_at_0_K_eV": {"S": -3.19, "O": -1.0}, "in_equilibrium_with": ["elemental Ag", "solid CO₂ from the Materials Project", "solid Ag₃SO₄ from our own calculations"]}}, "structure": {"cell": {"a": 3.182, "b": 9.643, "c": 4.901, "beta": 93.57}, "sites": [["Ag", "4f", 0.2359, 0.0716, 0.2007], ["C", "2e", 0.7958, 0.25, 0.715], ["O", "2e", 0.9721, 0.25, 0.9607], ["O", "4f", 0.2915, 0.6348, 0.4066]], "relaxed_in": "r²SCAN", "starting_structure": "a measured one from the Crystallography Open Database"}, "ground_state": {"method": "r²SCAN", "program": "our DFT code", "energy_above_hull_meV_per_atom": 0, "magnetic_order": "none"}, "notes_on_the_results": {"notes": ["Charges from +2 to −2 were calculated, in a supercell of 72 atoms whose images lie 9.8 Å apart. There, at one mean-value k-point, away from Γ, VASP relaxed 15 defect structures with PBEsol, and then, with r²SCAN, the best at each charge that the defect held. A relaxation stops, often at its first step in the second functional, once it is predicted to gain under 4 meV more in the first or 8 meV in the second, and that gain is counted. One that runs out of steps may have up to 50 meV left. The size correction (after Kumagai and Oba) uses a static permittivity taken as 8.9 to 16.7 by axis. In our DFT code's perturbation theory with r²SCAN a polar vibration is too near zero in frequency to fix the permittivity, and that vibration is taken as real and very soft. Of two sites it is on the one that is lowest at a charge of 0, by 0.41 eV in PBEsol. Its other charges were started only there, and on another site its levels may differ.", "Aligned by the mean electrostatic potential, HSE06's valence-band top lies 0.78 eV below r²SCAN's, and its conduction-band bottom 0.30 eV above r²SCAN's, whose gap is 0.80 eV with the supercell's settings. Unless it is said below, a deep level stays put while those edges move, so its depth changes by that edge's shift.", "The defect is neutral at every Fermi level, with no level in the gap.", "At a charge of 0, it has 1 C at 1.79 Å and 2 Ag at 2.34 to 2.37 Å, where O had 1 C at 1.30 Å and 2 Ag at 2.22 Å, and lies 0.4 Å off the site.", "By these energies the crystal can't form from O₂ at 1000 K and 1 bar (−1.10 eV for O), so the growth that needs the least of that gas is taken, whether or not it is the best.", "The supercell's shape and volume were held, and the strain around this S reaches its images, so the formation energies may be too high or too low."], "on_the_method": {"known_error": "This sort of defect wasn't checked systematically, but donors' levels deeper than 0.1 eV were 0.4 eV from measured ones on average, and anion vacancies' 0.6 eV; formation energies were 0.5 eV off for Schottky and Frenkel pairs, nearly all in halides, and a like calculation of neutral oxygen vacancies was 0.8 eV off."}}, "run_times": {"this_property": ["Our DFT code, r²SCAN single point (12 atoms, 56 k-points): 8 s on 4 vCPUs (Intel Xeon 6975P-C).", "Our DFT code, HSE06 single point with band energies (12 atoms, 108 k-points, bands at 5 k-points): 65 s on 16 vCPUs (AMD EPYC).", "Our DFT code, r²SCAN single point with band energies (12 atoms, 135 k-points, bands at 4 k-points): 7 s on 4 vCPUs (Intel Xeon).", "Our DFT code, r²SCAN DFPT Γ-point phonons, permittivity and Born charges with their ground state (12 atoms, 96 k-points, further k-points of its own for the field's response): 5.8 min on 4 vCPUs (Intel Xeon Platinum 8375C).", "Our DFT code, r²SCAN DFPT Γ-point phonons with their ground state (12 atoms, 432 k-points): 5 s on one H100 GPU.", "pydefect, finite-size charge corrections, 11 runs: 2 to 3 s each on 4 vCPUs (AMD EPYC), summing to 30 s.", "Its runs, timed or not, include those on the perfect crystal, and any on an element, but not those behind its hull of competing phases."]}}